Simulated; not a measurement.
{"formula": "TiCoIrSn", "space_group": "F-43m", "property": "band gap and magnetic moments under pressure", "method": {"name": "r²SCAN, from cells of slightly less and more volume with the shape and atoms relaxed, at 0 K", "program": "dft", "known_error": "In our tests of r²SCAN on nine mostly stiff crystals without moments, the gap's dE/d ln V was on average 1.0 eV from the measured one and its dE/dP 7 meV per GPa, though a soft crystal's error per GPa can be many times that, and those tests say nothing of a magnet's slopes."}, "notes": ["The slopes leave out spin–orbit coupling, which can change them.", "The remaining notes are on the crystal's structure and ground state.", "r²SCAN puts the magnetic metals Cr, Fe and Co too low in energy beside many of their compounds, so one that has been made can seem unstable, most of all where that element is among its competing phases.", "r²SCAN can choose the wrong magnetic order, or give one to a crystal that really has none."], "caution": "Some of these results are doubtful; see the notes after them.", "structure": {"cell": {"a": 6.241}, "sites": [["Ti", "4a", 0, 0, 0], ["Co", "4c", 0.25, 0.25, 0.25], ["Ir", "4d", 0.75, 0.75, 0.75], ["Sn", "4b", 0.5, 0.5, 0.5]], "relaxed_in": "r²SCAN", "starting_structure": "a calculated one from the Open Quantum Materials Database"}, "values": {"gap_slope_with_pressure_meV_per_GPa": 2.5, "gap_slope_with_log_volume_eV": -0.48, "least_direct_gap_slope_with_log_volume_eV": -0.25, "log_moment_slope_with_log_volume": 0.15, "hydrostatic_bulk_modulus_GPa": 196}, "ground_state": {"method": "r²SCAN", "program": "dft", "energy_above_hull_meV_per_atom": 1, "band_gap_eV": 0.27, "band_gap_with_spin_orbit_eV": 0.32, "magnetic_order": "ferromagnetic"}, "notes_on_the_results": {"notes": ["With 1% less and more volume (steps of 0.01 in ln V), and the shape and atoms relaxed, in the same magnetic order, the pressure changes by +2.00 and −1.91 GPa, which is a bulk modulus of 196 GPa.", "The r²SCAN gap changes by +5 meV when squeezed and by −5 meV when stretched, so dE/d ln V is −0.48 eV and dE/dP is 2.5 meV per GPa.", "The least direct gap changes by +2 meV when squeezed and by −3 meV when stretched, so its dE/d ln V is −0.25 eV and its dE/dP is 1.3 meV per GPa.", "The integral of the spin density's size, which is 0.56 μB per atom, changes by −0.15% when squeezed and by +0.15% when stretched, so d ln m/d ln V is 0.15. The net moment doesn't change.", "A slope of under 1 eV in the volume is within the method's error, so even its sign is unsure.", "The remaining notes are on the crystal's structure and ground state.", "Calculated moments can open a gap as narrow as this crystal's in one that is really a metal, as r²SCAN's do in TaSe₂, though a real gap may also be wider."]}, "run_times": {"this_property": ["r²SCAN relaxation in a fixed cell, 3 runs (4 atoms, 9×9×9 k-mesh, spin-polarised, 1 step): 10 s each on 4 vCPUs (Intel Xeon), summing to 30 s.", "r²SCAN single point with band energies, 3 runs (4 atoms, 9×9×9 k-mesh, bands at 76 k-points, spin-polarised): 13 to 14 s each on 4 vCPUs (Intel Xeon), summing to 40 s.", "Together these used 4.7 vCPU-minutes."]}}